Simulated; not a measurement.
{"formula": "Ag2TiIn", "space_group": "Fm-3m", "property": "magnetic ground state among collinear orders", "method": {"name": "r²SCAN", "program": "dft", "known_error": "On metals with no moment on V to Ni or in an f shell in our tests, it told rightly whether a magnet has a net moment or is an antiferromagnet in 4 of 7, gave moments to 7 of 18 that have no magnetic order, and made weak magnets' moments several times too large. Its competing phases and elements may have used any of our builds. Put on one zero, their energies agreed within 0.13 meV per atom in nine of ten, but about one magnetic run in fifty ended in another state."}, "notes": ["The moments are spins alone, and a site's is that within a sphere whose radius is about 0.4 of its atom's shortest bond.", "r²SCAN can give a metal moments that are too large, or that the real one lacks, and can choose the wrong order."], "caution": "Some of these results are doubtful; see the notes after them.", "values": {"magnetic_order": "antiferromagnetic", "kind_of_order_is_decided_in_this_method": true, "net_moment_μB_per_formula_unit": 0.0, "site_moments_μB": {"Ti": [1.0, -1.0]}, "list_of_orders": [{"order": "the ground state's order (spins opposed in half of the Ti–Ti pairs at 4.67 Å)", "energy_meV_per_magnetic_atom": -42}, {"order": "spins opposed in 2/3 of the Ti–Ti pairs at 4.67 Å", "energy_meV_per_magnetic_atom": -35}, {"order": "parallel spins (0.3 μB on Ti)", "energy_meV_per_magnetic_atom": 0}]}, "structure": {"cell": {"a": 6.617}, "sites": [["Ag", "8c", 0.25, 0.25, 0.25], ["Ti", "4a", 0, 0, 0], ["In", "4b", 0.5, 0.5, 0.5]], "relaxed_in": "r²SCAN", "starting_structure": "a calculated one from the Alexandria database"}, "ground_state": {"method": "r²SCAN", "program": "dft", "energy_above_hull_meV_per_atom": 109}, "notes_on_the_results": {"notes": ["By their coarse meshes of k-points, the list's energies can be several meV off.", "Spins are opposed in half of the Ti–Ti pairs at 4.68 Å and in all at 6.62 Å. The spins form alternating (111) layers, 3.8 Å apart.", "This is the lowest state found from five collinear starts. The list's distances and energies, per Ti, are from rougher runs with fewer k-points, on the structure relaxed from parallel spins. With the two compared states relaxed and with the full k-points, this state lies 52 meV per Ti below parallel spins.", "In its magnetic order, a distortion shifts atoms by up to 0.02 Å, which is averaged out in the structure that is given."]}}